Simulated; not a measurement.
{"formula": "LaZrF7", "space_group": "P2_1", "property": "dielectric response", "method": {"name": "r²SCAN perturbation theory, at 0 K", "program": "dft", "known_error": "In our tests against measurements, in r²SCAN, electronic permittivities under 5, in transition metals' compounds, were typically 10% off (4 crystals), and static ones under 20 were 4% off (85, mostly measured at room temperature)."}, "notes": ["The indices and the reflectance, at normal incidence, hold well below the gap and above the vibrations, and the polarisability is by Clausius and Mossotti's relation. A single permittivity is a mean over directions, and the single index and the reflectance follow from the mean electronic permittivity. The principal indices are listed lowest first, and the birefringence is their spread.", "Tensors have x along a and y in the plane of a and b, and a Born tensor is that of the atom at its site's listed position, with a row for each direction of the field. An element's sites are numbered in the structure's order.", "The listed frequencies are harmonic, at Γ and transverse, with each degenerate set given once. Stability away from Γ wasn't calculated.", "The static permittivity is for a cell that keeps its shape, so it leaves out any part from a piezoelectric strain.", "The remaining notes are on the crystal's structure and ground state.", "The gap of a halide in r²SCAN is typically 25 to 35% too narrow, by our tests."], "structure": {"cell": {"a": 6.36, "b": 5.91, "c": 8.548, "beta": 102.51}, "sites": [["La", "2a", 0.1581, 0, 0.1877], ["Zr", "2a", 0.3103, 0.0101, 0.7234], ["F", "2a", 0.0711, 0.7832, 0.7127], ["F", "2a", 0.0617, 0.6778, 0.0288], ["F", "2a", 0.1028, 0.2722, 0.7074], ["F", "2a", 0.2636, 1.0009, 0.4834], ["F", "2a", 0.3536, 0.019, 0.9637], ["F", "2a", 0.4579, 0.7449, 0.2696], ["F", "2a", 0.4552, 0.2734, 0.2564]], "relaxed_in": "r²SCAN", "starting_structure": "a calculated one from the Materials Project"}, "values": {"static_permittivity": 8.09, "electronic_permittivity": 2.21, "ionic_permittivity": 5.87, "refractive_index": 1.49, "principal_refractive_indices": [1.485, 1.486, 1.494], "birefringence": 0.009, "reflectance_below_the_gap": 0.038, "electronic_polarisability_Å3_per_formula_unit": 10.8, "static_permittivity_tensor": [[8.15, 0, -0.61], [0, 8.47, 0], [-0.61, 0, 7.64]], "electronic_permittivity_tensor": [[2.21, 0, -0.01], [0, 2.21, 0], [-0.01, 0, 2.23]], "born_charges_e": [{"site": "La", "mean": 4.23, "tensor": [[4.12, -0.05, 0.06], [-0.12, 4.22, -0.07], [0.01, 0.1, 4.35]]}, {"site": "Zr", "mean": 4.8, "tensor": [[4.86, -0.02, -0.14], [0.04, 4.72, -0.01], [-0.07, 0.04, 4.81]]}, {"site": "F1", "mean": -1.27, "tensor": [[-1.58, -0.91, 0.13], [-0.97, -1.51, 0.1], [0.13, 0.12, -0.71]]}, {"site": "F2", "mean": -1.28, "tensor": [[-0.87, -0.35, -0.35], [-0.36, -1.52, -0.79], [-0.31, -0.71, -1.47]]}, {"site": "F3", "mean": -1.27, "tensor": [[-1.54, 0.94, 0.16], [0.92, -1.57, -0.1], [0.16, -0.1, -0.71]]}, {"site": "F4", "mean": -1.35, "tensor": [[-0.64, 0.01, 0.07], [0, -0.62, -0.05], [0.06, -0.04, -2.79]]}, {"site": "F5", "mean": -1.21, "tensor": [[-0.9, -0.01, 0.47], [-0.01, -0.63, 0], [0.43, -0.02, -2.11]]}, {"site": "F6", "mean": -1.33, "tensor": [[-1.76, 1.04, -0.21], [1.01, -1.54, 0.17], [-0.2, 0.18, -0.69]]}, {"site": "F7", "mean": -1.31, "tensor": [[-1.69, -0.98, -0.21], [-1.02, -1.56, -0.2], [-0.2, -0.19, -0.68]]}], "infrared_active_frequencies_cm-1": [33, 37, 55, 64, 69, 70, 96, 100, 118, 119, 124, 126, 130, 133, 139, 140, 145, 147, 151, 156, 160, 168, 175, 182, 193, 213, 219, 223, 231, 235, 238, 244, 254, 255, 256, 266, 278, 341, 391, 452, 458, 458, 460, 463, 469, 475, 478, 492, 562, 605, 620], "permittivity_that_each_adds": [0.07, 0.06, 0.0, 0.03, 0.01, 0.01, 0.02, 0.1, 0.36, 0.05, 0.04, 0.05, 0.05, 0.0, 0.02, 0.6, 0.62, 0.16, 0.09, 1.15, 0.07, 0.08, 0.32, 0.1, 0.11, 0.0, 0.07, 0.02, 0.0, 0.03, 0.0, 0.01, 0.0, 0.01, 0.0, 0.01, 0.01, 0.14, 0.13, 0.09, 0.25, 0.16, 0.01, 0.03, 0.23, 0.05, 0.4, 0.0, 0.0, 0.0, 0.0], "other_optical_frequencies_cm-1": [], "highest_polar_longitudinal_frequency_cm-1": 621}, "ground_state": {"method": "r²SCAN", "program": "dft", "energy_above_hull_meV_per_atom": 33, "magnetic_order": "none"}, "notes_on_the_results": {"notes": ["Of the 5.87 that the ions add to the mean permittivity, 1.15 comes from the vibration at 156 cm⁻¹ (kinetic energy 58% F and 40% La), 0.62 from that at 145 cm⁻¹ (70% F and 20% La) and 0.60 from that at 140 cm⁻¹ (63% F and 31% La). The lowest vibration that adds 0.1 or more is at 118 cm⁻¹ (67% F, 20% La and 13% Zr), and adds 0.36. The polar vibrations' mean frequency, weighted by what each adds and taken over inverse squares, is 149 cm⁻¹. That leaves out those under 37 cm⁻¹, which together add only 0.07.", "The lowest optical vibration's kinetic energy is 97% F, and the highest one's 100% F."]}, "run_times": {"this_property": ["r²SCAN DFPT Γ-point phonons, permittivity and Born charges with their ground state (18 atoms, 36 k-points, further k-points of its own for the field's response): 41 s on 16 vCPUs (AMD EPYC)."]}}